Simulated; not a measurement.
{"material": "amorphous Si₃₈Te₃₇Se₂₅", "family": "selector and phase-change alloys", "design": {"base": "Te", "second": "Se", "second_percent": 25, "third": "Si", "third_percent": 38, "fourth": null, "fourth_percent": 0}, "nominal_atomic_percent": {"Se": 25.0, "Si": 38.0, "Te": 37.0}, "method": "One cell of this glass, which learned potentials quenched from the melt and DFT then relaxed. One cell's values scatter about the glass's. The melts were cooled under a load, which was chosen to bring six trial glasses near their measured densities. So fast a quench leaves more disorder than a real glass has, and the composition may really crystallise or unmix. VASP then calculated the cells in r²SCAN+rVV10 at one k-point, without spin. A cell counts as relaxed if no force is over 0.15 eV/Å. A learned potential proposes how the ions follow a strain or a field, and directions in which it slides are pinned. That can leave one cell's modulus a fifth too high. The moduli are Voigt's averages, an upper bound. Neighbours are counted within 0.4 Å of the sum of their covalent radii but not across four-membered rings, and their means are over the atoms. The mean bond length averages each kind of bond's median. The formation energy is from the elements' crystals and molecules, whose runs had their own cutoff and k-meshes, with no correction. The electrons' responses are plain r²SCAN's. The spectrum is of independent electrons on a finer mesh, with the empty bands raised by HSE06's shift. Tauc's line is fitted where α is 100,000 to 400,000 per cm. The index is at 1550 nm, from that spectrum alone. The index leaves out the defects' absorption, below the Tauc gap or under 0.25 eV in r²SCAN. A nearly gapless cell's index can be a fifth from the others'.", "check_against_measurements": {"summary": "Against measurements on chalcogenide films and glasses, this method's mean error, and its root-mean-square error in a change, were: density 3% low and 4% (32 cases, and 1 with no value); Young's modulus 14% low and 20% (32 cases); index 7% high and 11% (18 cases); dielectric constant κ 4% high and 24% (8 cases, and 2 with no value); Tauc gap 22% low and 29% (27 cases). Over amorphous materials of all sorts, they were 1% high and 2% for 50 bond lengths, and 1% high and 13% for 53 coordination numbers. Between like materials the Tauc gap did no better than predicting no change. There were too few cases to judge dielectric constant κ. No formation energy or thermal conductivity was compared.", "properties": {"density": {"bar": "met", "least_change_taken_as_resolved": "10%"}, "Young's modulus": {"bar": "missed, with an error in a change of 20%, against a bar of 13% and 44% for predicting no change", "least_change_taken_as_resolved": "22%"}, "refractive index": {"bar": "missed, with an error in a change of 11%, against a bar of 3.5% and 22% for predicting no change", "least_change_taken_as_resolved": "13%"}, "mean bond length": {"bar": "missed, with an error in a change of 2.7% among films, against a bar of 2% and 22% for predicting no change", "least_change_taken_as_resolved": "4%"}, "mean coordination number": {"bar": "missed, with an error in a change of 13% (15% among films), against a bar of 10% and 69% for predicting no change", "least_change_taken_as_resolved": "17%"}}, "failed": {"Tauc gap, between like materials": "an error in a change of 29%, against a bar of 9% and 24% for predicting no change"}}, "atoms_in_the_cell": {"Se": 25, "Si": 38, "Te": 37}, "density_g_per_cm3": 3.886, "youngs_modulus_gpa": 20.385, "mean_coordination": 2.8, "mean_bond_length_angstrom": 2.443, "formation_energy_ev_per_atom": -0.111, "refractive_index": 2.665, "tauc_gap_ev": 1.494, "bulk_modulus_gpa": 13.824, "shear_modulus_gpa": 8.127, "hse06_gap_between_levels_at_gamma_ev": 1.206, "failures": ["It gave no response to a field. Its ε∞ was very uneven or far too large, as a level in the gap can make it, and is left out."], "structure_from_the_learned_potential": {"cubic_cell_side_angstrom": 14.924, "positions_angstrom": {"Se": [[2.239, 0.686, 9.395], [10.552, 13.952, 2.775], [12.119, 13.256, 14.694], [4.013, 1.924, 3.546], [14.713, 11.132, 8.657], [6.519, 12.033, 11.287], [7.977, 1.568, 12.059], [11.474, 3.327, 11.813], [14.066, 10.806, 4.942], [10.864, 2.04, 0.214], [4.849, 9.267, 9.6], [9.94, 5.899, 9.885], [4.713, 3.592, 11.45], [8.364, 9.477, 9.187], [7.03, 7.244, 12.007], [3.756, 9.369, 2.799], [0.796, 1.564, 6.333], [3.288, 10.531, 12.748], [6.487, 12.056, 7.423], [7.298, 10.469, 4.197], [3.489, 13.845, 6.267], [3.274, 12.223, 9.378], [12.837, 7.422, 3.472], [10.145, 10.615, 1.82], [10.15, 10.518, 12.927]], "Si": [[5.112, 1.062, 1.754], [12.855, 1.765, 1.31], [4.243, 12.178, 11.475], [11.89, 9.084, 13.226], [12.417, 5.562, 2.161], [12.494, 6.48, 5.572], [1.399, 2.51, 8.327], [4.65, 4.061, 3.011], [0.41, 5.866, 9.823], [7.88, 5.447, 10.853], [0.823, 6.195, 7.521], [7.849, 10.763, 2.0], [5.006, 4.349, 0.591], [13.956, 11.913, 14.4], [14.418, 9.673, 6.896], [1.636, 14.6, 7.405], [4.063, 7.214, 2.141], [6.516, 10.829, 9.332], [6.733, 8.084, 9.912], [10.963, 14.454, 8.466], [10.035, 3.649, 4.429], [5.675, 8.881, 4.056], [11.506, 5.573, 11.528], [4.8, 13.433, 8.125], [12.729, 5.431, 14.756], [13.636, 6.631, 11.304], [7.345, 13.011, 1.661], [4.192, 5.162, 9.838], [12.224, 0.536, 3.215], [6.987, 3.621, 12.05], [13.355, 12.84, 5.776], [7.906, 2.61, 4.255], [8.141, 0.598, 9.902], [14.589, 13.259, 7.726], [10.305, 11.849, 14.805], [8.39, 14.571, 3.101], [2.0, 12.342, 13.4], [12.388, 3.212, 13.908]], "Te": [[2.98, 4.493, 7.551], [12.977, 9.022, 10.98], [9.981, 4.992, 2.282], [4.149, 2.153, 14.621], [5.684, 0.681, 9.144], [9.788, 1.802, 8.395], [5.329, 7.953, 6.205], [14.358, 4.783, 5.986], [1.113, 12.432, 0.841], [14.118, 3.738, 2.382], [14.732, 3.43, 10.027], [14.316, 1.568, 14.147], [12.399, 8.195, 7.427], [14.829, 6.078, 13.488], [6.446, 4.626, 4.734], [1.678, 8.384, 6.654], [2.557, 6.776, 10.911], [11.834, 2.054, 5.171], [13.33, 14.82, 9.269], [7.564, 0.359, 5.378], [3.687, 6.388, 14.723], [14.776, 12.443, 12.106], [7.339, 4.562, 14.413], [13.469, 9.531, 0.191], [4.87, 13.486, 1.855], [9.461, 13.398, 10.233], [3.556, 14.203, 12.737], [10.693, 6.762, 13.689], [7.687, 1.785, 1.767], [10.229, 5.447, 6.207], [2.799, 5.624, 3.619], [8.394, 13.449, 14.331], [6.518, 5.801, 8.644], [6.814, 9.144, 0.347], [14.253, 14.134, 3.791], [6.731, 7.166, 2.324], [10.917, 12.882, 6.455]]}}, "structure_relaxed_by_dft": {"cubic_cell_side_angstrom": 14.914, "positions_angstrom": {"Se": [[2.21, 0.723, 9.465], [10.631, 13.916, 2.751], [12.075, 13.356, 14.568], [4.102, 2.118, 3.673], [14.692, 11.116, 8.721], [6.535, 11.881, 11.223], [7.86, 1.463, 11.903], [11.263, 3.343, 12.032], [14.245, 10.784, 4.984], [10.819, 2.017, 0.447], [4.892, 9.003, 9.538], [10.094, 5.84, 9.883], [4.692, 3.624, 11.297], [8.388, 9.43, 9.066], [7.083, 7.041, 11.755], [3.749, 9.403, 2.652], [0.767, 1.589, 6.425], [3.23, 10.493, 12.703], [6.359, 11.882, 7.348], [7.257, 10.521, 4.016], [3.353, 13.758, 6.285], [3.256, 12.132, 9.391], [12.832, 7.425, 3.492], [10.081, 10.65, 1.685], [10.155, 10.611, 12.822]], "Si": [[5.221, 1.149, 1.943], [12.86, 1.774, 1.438], [4.284, 12.088, 11.448], [11.816, 9.13, 13.246], [12.349, 5.542, 2.269], [12.542, 6.441, 5.575], [1.364, 2.577, 8.416], [4.754, 4.2, 2.903], [0.257, 5.826, 9.96], [7.954, 5.279, 10.575], [0.828, 6.171, 7.687], [7.752, 10.805, 1.789], [5.102, 4.331, 0.465], [13.911, 12.022, 14.337], [14.478, 9.64, 6.951], [1.592, 14.619, 7.497], [4.137, 7.281, 1.918], [6.477, 10.652, 9.265], [6.836, 7.829, 9.617], [10.912, 14.38, 8.313], [9.822, 3.565, 4.588], [5.66, 8.903, 3.947], [11.418, 5.576, 11.679], [4.746, 13.308, 8.073], [12.612, 5.506, 14.87], [13.529, 6.576, 11.454], [7.397, 13.089, 1.63], [4.29, 5.664, 10.028], [12.222, 0.518, 3.328], [6.919, 3.567, 11.86], [13.444, 12.776, 5.801], [7.629, 2.472, 4.827], [8.066, 0.546, 9.766], [14.578, 13.227, 7.791], [10.264, 11.928, 14.71], [8.454, 14.465, 3.223], [2.043, 12.364, 13.351], [12.242, 3.266, 14.089]], "Te": [[2.936, 4.594, 7.815], [12.904, 8.96, 11.011], [9.929, 4.947, 2.43], [4.259, 2.058, 14.699], [5.647, 0.608, 8.955], [9.77, 1.768, 8.303], [5.266, 8.127, 6.157], [14.497, 4.857, 5.948], [1.106, 12.506, 0.783], [14.135, 3.777, 2.448], [14.565, 3.382, 10.058], [14.227, 1.652, 14.193], [12.429, 8.203, 7.405], [14.754, 6.102, 13.64], [6.642, 4.995, 4.353], [1.742, 8.36, 6.808], [2.184, 6.809, 11.172], [11.831, 2.102, 5.22], [13.207, 14.769, 9.245], [7.764, 14.703, 5.543], [3.811, 6.353, 14.493], [14.802, 12.533, 12.059], [7.439, 4.357, 14.267], [13.472, 9.645, 0.151], [4.95, 13.566, 1.953], [9.357, 13.302, 10.005], [3.726, 14.143, 12.742], [10.598, 6.854, 13.826], [7.721, 1.86, 2.219], [10.29, 5.461, 6.258], [2.845, 5.741, 3.428], [8.413, 13.62, 14.291], [7.002, 5.687, 8.245], [6.66, 9.431, 0.076], [14.295, 14.135, 3.837], [6.731, 7.164, 2.227], [10.985, 12.746, 6.373]]}}, "run_times": ["melt and quench on a learned NEP in LAMMPS, and an anneal on PET-MAD-S 1.6, 6 runs (100 atoms): 697 to 764 s each on 4 vCPUs (AMD EPYC).", "r²SCAN+rVV10 relaxation in VASP, 6 runs (100 atoms): 207 to 1,404 s each on 16 vCPUs (AMD EPYC, Intel Xeon).", "r²SCAN response to a field in VASP, 4 runs (100 atoms): 1,124 to 1,487 s each on 16 vCPUs (Intel Xeon).", "r²SCAN+rVV10 force constants in VASP, 4 runs (100 atoms): 424 to 821 s each on 16 vCPUs (AMD EPYC).", "r²SCAN+rVV10 elastic constants in VASP, 6 runs (100 atoms): 820 to 1,220 s each on 16 vCPUs (AMD EPYC, Intel Xeon).", "HSE06 levels in VASP, 4 runs (100 atoms): 105 to 187 s each on 16 vCPUs (AMD EPYC, Intel Xeon).", "r²SCAN optical spectrum in VASP, 4 runs (100 atoms): 370 to 705 s each on 16 vCPUs (AMD EPYC)."]}